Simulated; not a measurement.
{"subject": "A step of wet etching: the Si–N bond of Si(NH₂)₂F–NHSiH₃, attacked in water by H₃O⁺ (hydrolysis), with 6 further water molecules", "context": "The cluster is a free molecule that stands for one site of silicon nitride, with no lattice to hold it. The etchant is met in acid baths. Clusters and etchants are crossed systematically, so this needn't be a workable etch, and one step's rate isn't a film's etch rate.", "cluster_smiles": "N[Si:1](N)(F)[NH:2][SiH3]", "etchant_smiles": "[OH3+:3]", "numbered_atoms": "1 is the centre, 2 leaves it, and 3 or an atom like it attacks. Protons on N, O, S and halogens are free to move, so the names are of the starting forms.", "total_charge": 1, "method": {"search": "A learned potential (OrbMol-v2), with a correction for the solvent that we fitted to DFT, searched at random for the complexes, intermediates and saddles, with protons passing directly or by way of the other molecules. It kept only paths on which the named etchant breaks the named bond, though a water may bind the centre too, and which leave the cluster's other bonds whole. So an attack by another of the molecules, on another bond or on a capping group may be faster. Most of that search ran on a quicker network that we taught to copy the potential, which then refined the lowest. All structures are closed shells, so no path by way of radicals, or of the solid's own electrons and holes, was searched.", "structures_and_vibrations": "B3LYP-D4 in PySCF, in a C-PCM continuum of water with SMD's radii (but at least 2 Å for metals), then converged the lowest candidates, followed each saddle downhill to both its ends by relaxations in short steps, and gave the vibrations, by differences of its forces. Its basis is def2-SVP on H to F, and def2-TZVP on heavier atoms without the main groups' f functions, with diffuse functions on N, chalcogens and halogens. Every structure, vibration and energy here is from DFT or beyond. ", "energies": "Final energies are single points by PySCF, in the def2-TZVPD basis with density fitting, in SMD's continuum of water at 25 °C, with SMD18's radii for Br and I and at least 2 Å for each metal. Elements past Kr have def2's scalar-relativistic core potentials, and there is no other relativity, no spin–orbit coupling and no counterpoise correction. The second continuum is C-PCM, with 1.2 times the van der Waals radii (1.32 Å for H, and at least 2.4 Å for metals) and no surface tensions. The values in a vacuum are on the same structures. There most ions with two or more negative charges don't bind their last electrons, which only the basis holds in. CCSD(T) is a composite estimate of its basis limit in a vacuum, with ωB97M-V's solvation energy added: Hartree–Fock in quadruple zeta, MP2's correlation extrapolated from triple and quadruple zeta (both by PySCF), and Psi4's DLPNO-CCSD(T) less its local MP2 in triple zeta, with its normal cut-offs, but for a tight one on pairs and looser ones on triples. The bases are jun-cc-pV(n+d)Z for H, B to F and Al to Cl, cc-pwCVnZ for the d block, and aug-cc-pwCVnZ less its highest diffuse shell for the heavier p block, with core potentials from Cu on. The d block's outer cores and the heavier p block's d shells are correlated, and other cores are frozen. On 14 small reactions of ours, the local approximation was 0.014 eV (0.6% of their mean size) from canonical CCSD(T) on average, and at most 0.04 eV (3%), and bound every complex a little too weakly.", "charges_and_bond_orders": "Charges, Wiberg's bond orders (both in intrinsic atomic orbitals) and frontier levels are ωB97M-V's in SMD. Atoms are numbered by their lines in that point's own structure, and angles are in degrees.", "free_energies": "A free energy adds to each method's energy the zero-point and thermal terms of a rigid rotor and harmonic oscillator, with Grimme's free-rotor entropy for soft modes, at 1 mol/L. Each state is the lowest arrangement that was found for it, with no symmetry number or entropy of conformers, so values are for one bond. Changes of conformer and of hydrogen bonds, the moves of protons away from an intermediate's centre or within the reactants' and products' complexes, and a metal's uptake of water are all taken to be fast.", "barriers_and_rates": "The barrier is the largest rise in free energy along the path, from the separate reactants, their complex, or any intermediate that is reached before that rise's top. B3LYP-D4, with estimated thermal terms, judges which minima off the path are so reached. But where such a minimum seemed deep enough to raise the barrier, and its way in lay within about 30 kJ/mol of that top, ωB97M-V at 25 °C settles it for all methods. Every method's barrier is along the path that is lowest by ωB97M-V, which needn't be its own lowest. Rates are Eyring's, with no tunnelling or recrossing. The continuum is that of pure water at 25 °C at every temperature, which is a rough stand-in for a hot or concentrated bath, and its own entropy is counted in the energy. Bringing molecules together costs a gas's entropy here, so a barrier from the separate reactants probably grows too fast with temperature, by roughly 15 kJ/mol in 100 K, and these rates give no reliable activation energy."}, "known_errors": "These calculations missed their check against measurements, in every method. On 31 measured rates of molecules in water, ωB97M-V's barriers are 13 kJ/mol (17%) off on average, which is over a hundredfold in rate. It orders 49 of 53 clearly different pairs of molecules' rates rightly, but its differences are about as far off as the measured ones are large. Against 19 etch rates of Si, Ge and their compounds, each taken as one site's barrier, it's 27 kJ/mol (30%) off, and orders only 16 of 21 clear pairs rightly, so it doesn't predict selectivities. Its 22 activation energies are 30 kJ/mol (51%) too low on average. No molecule tested an oxidation, fluoride's attack on Si, or any bond of Si or Ge but Si–O, and nothing tested HfO₂, ZrO₂, a low-k film or any III–V compound but AlN. For Si–N bonds, ωB97M-V's barriers are 38 kJ/mol (40%) too low on average against six etch rates of silicon nitride, and they wrongly make it faster than silica in dilute HF. Water's own path also runs in such a bath, so a barrier above water's doesn't mean that this etchant slows the step. In our own tests, three new searches in place of the one, with an earlier and less thorough way of following them up, moved 102 barriers by 4 kJ/mol (6%) on average, 13 of them by over 10, and by at most 26. Converging and vibrating the structures again in a triple-zeta basis on every atom moved 21 smaller cases' barriers by 1.2 kJ/mol (1.4%) on average, and by at most 4. The forces leave out the grid's response. Adding it, on a finer grid, moved 34 structures' free energies by 0.3 kJ/mol on average (0.4% of a typical barrier), and by at most 3.", "separate_reactants": {"about": "The zero of every level is the cluster alone at 1 mol/L, and the etchant together with its waters at 1 mol/L, each in the continuum. The etchant's waters are arranged as in a further search, for forms with fewer hydrogen bonds, whose softer vibrations lower the free energy. ", "cluster": {"centre": "Si2", "centre's_charge": 1.85, "centre's_neighbours": [{"atoms": "Si2–N5", "group": "NH(Si), which leaves", "length_ang": 1.715, "bond_order": 0.76, "charge": -1.21, "hydrogen_bonds_accepted": 0}, {"atoms": "Si2–N1", "group": "NH₂", "length_ang": 1.704, "bond_order": 0.82, "charge": -1.06, "hydrogen_bonds_accepted": 0, "angle_from_the_leaving_atom": 121}, {"atoms": "Si2–N3", "group": "NH₂", "length_ang": 1.691, "bond_order": 0.86, "charge": -1.05, "hydrogen_bonds_accepted": 0, "angle_from_the_leaving_atom": 106}, {"atoms": "Si2–F4", "group": "F", "length_ang": 1.635, "bond_order": 0.59, "charge": -0.6, "hydrogen_bonds_accepted": 0, "angle_from_the_leaving_atom": 104}], "highest_filled_eV": -9.524, "lowest_empty_eV": 0.815}, "etchant_with_its_waters": {"molecules": "H₃O⁺ + 6 H₂O", "highest_filled_eV": -11.662, "imaginary_modes_counted_as_real_per_cm": ["61i", "9i"]}}, "mechanism": "associative: the centre takes a new group, and the bond breaks afterwards", "lowest_path_found": [{"point": "the reactants' complex", "molecules": "Si₂H₉N₃F⁺ + 7 H₂O", "free_energy_at_25_C_kJ_per_mol": {"ωB97M-V": 3.0, "PBE0-D3(BJ)": -1.4, "r²SCAN-D4": 0.9, "LC-ωPBE-D3(BJ)": 7.1, "ωB97M-V in C-PCM": -3.7}, "energy_without_thermal_terms_by_ωB97M-V_kJ_per_mol": -78.9, "centre": "Si2", "centre's_charge": 1.9, "centre's_neighbours": [{"atoms": "Si2–N5", "group": "NH(Si), which leaves", "length_ang": 1.686, "bond_order": 0.85, "charge": -1.2, "hydrogen_bonds_accepted": 0}, {"atoms": "Si2–N1", "group": "NH₃", "length_ang": 1.794, "bond_order": 0.59, "charge": -0.83, "hydrogen_bonds_accepted": 0, "angle_from_the_leaving_atom": 113}, {"atoms": "Si2–N3", "group": "NH₂", "length_ang": 1.673, "bond_order": 0.91, "charge": -1.05, "hydrogen_bonds_accepted": 0, "angle_from_the_leaving_atom": 113}, {"atoms": "Si2–F4", "group": "F", "length_ang": 1.615, "bond_order": 0.62, "charge": -0.58, "hydrogen_bonds_accepted": 0, "angle_from_the_leaving_atom": 107}]}, {"point": "saddle 1", "what": "Between the two ends of its descents, Si2–O9 forms.", "unstable_mode_per_cm": "93i", "that_mode_mostly_changes": ["Si2–O9"], "free_energy_at_25_C_kJ_per_mol": {"ωB97M-V": 13.7, "PBE0-D3(BJ)": 19.5, "r²SCAN-D4": 15.5, "LC-ωPBE-D3(BJ)": 20.9, "ωB97M-V in C-PCM": 11.0}, "energy_without_thermal_terms_by_ωB97M-V_kJ_per_mol": -75.1, "centre": "Si2", "centre's_charge": 1.86, "centre's_neighbours": [{"atoms": "Si2–N5", "group": "NH(Si), which leaves", "length_ang": 1.69, "bond_order": 0.82, "charge": -1.2, "hydrogen_bonds_accepted": 0}, {"atoms": "Si2–N1", "group": "NH₃", "length_ang": 1.839, "bond_order": 0.55, "charge": -0.79, "hydrogen_bonds_accepted": 0, "angle_from_the_leaving_atom": 111}, {"atoms": "Si2–N3", "group": "NH₂", "length_ang": 1.679, "bond_order": 0.9, "charge": -1.04, "hydrogen_bonds_accepted": 0, "angle_from_the_leaving_atom": 125}, {"atoms": "Si2–F4", "group": "F", "length_ang": 1.64, "bond_order": 0.58, "charge": -0.61, "hydrogen_bonds_accepted": 0, "angle_from_the_leaving_atom": 104}, {"atoms": "Si2–O9", "group": "OH₂", "length_ang": 2.466, "bond_order": 0.14, "charge": -0.77, "hydrogen_bonds_accepted": 0, "angle_from_the_leaving_atom": 81}]}, {"point": "intermediate 1", "what": "an adduct", "molecules": "Si₂H₁₁N₃OF⁺ + 6 H₂O", "free_energy_at_25_C_kJ_per_mol": {"ωB97M-V": -11.3, "PBE0-D3(BJ)": -17.1, "r²SCAN-D4": -24.2, "LC-ωPBE-D3(BJ)": -12.0, "ωB97M-V in C-PCM": -11.2}, "energy_without_thermal_terms_by_ωB97M-V_kJ_per_mol": -111.3, "centre": "Si2", "centre's_charge": 1.82, "centre's_neighbours": [{"atoms": "Si2–N5", "group": "NH(Si), which leaves", "length_ang": 1.721, "bond_order": 0.79, "charge": -1.18, "hydrogen_bonds_accepted": 0}, {"atoms": "Si2–N1", "group": "NH₃", "length_ang": 1.968, "bond_order": 0.45, "charge": -0.78, "hydrogen_bonds_accepted": 0, "angle_from_the_leaving_atom": 91}, {"atoms": "Si2–N3", "group": "NH₂", "length_ang": 1.739, "bond_order": 0.76, "charge": -1.0, "hydrogen_bonds_accepted": 1, "angle_from_the_leaving_atom": 127}, {"atoms": "Si2–F4", "group": "F", "length_ang": 1.7, "bond_order": 0.49, "charge": -0.63, "hydrogen_bonds_accepted": 0, "angle_from_the_leaving_atom": 92}, {"atoms": "Si2–O10", "group": "OH₂", "length_ang": 1.736, "bond_order": 0.56, "charge": -0.73, "hydrogen_bonds_accepted": 0, "angle_from_the_leaving_atom": 117}]}, {"point": "saddle 2", "what": "Between the two ends of its descents, H26 moves from O10 to O8 and H36 moves from O8 to O11.", "unstable_mode_per_cm": "548i", "that_mode_mostly_changes": ["O8–H26", "O10–H26"], "free_energy_at_25_C_kJ_per_mol": {"ωB97M-V": -12.7, "PBE0-D3(BJ)": -20.5, "r²SCAN-D4": -29.2, "LC-ωPBE-D3(BJ)": -14.6, "ωB97M-V in C-PCM": -11.2}, "energy_without_thermal_terms_by_ωB97M-V_kJ_per_mol": -107.7, "note": "By ωB97M-V, with the thermal terms, it lies under a neighbouring minimum, and so is no barrier from that side.", "centre": "Si2", "centre's_charge": 1.82, "centre's_neighbours": [{"atoms": "Si2–N5", "group": "NH(Si), which leaves", "length_ang": 1.726, "bond_order": 0.78, "charge": -1.18, "hydrogen_bonds_accepted": 0}, {"atoms": "Si2–N1", "group": "NH₃", "length_ang": 1.977, "bond_order": 0.44, "charge": -0.77, "hydrogen_bonds_accepted": 0, "angle_from_the_leaving_atom": 91}, {"atoms": "Si2–N3", "group": "NH₂", "length_ang": 1.745, "bond_order": 0.75, "charge": -1.0, "hydrogen_bonds_accepted": 1, "angle_from_the_leaving_atom": 126}, {"atoms": "Si2–F4", "group": "F", "length_ang": 1.708, "bond_order": 0.49, "charge": -0.64, "hydrogen_bonds_accepted": 0, "angle_from_the_leaving_atom": 92}, {"atoms": "Si2–O10", "group": "OH₂", "length_ang": 1.711, "bond_order": 0.6, "charge": -0.79, "hydrogen_bonds_accepted": 0, "angle_from_the_leaving_atom": 118}], "other_changing_bonds": [{"atoms": "O8–H26", "length_ang": 1.204, "bond_order": 0.42}, {"atoms": "O8–H36", "length_ang": 1.027, "bond_order": 0.65}, {"atoms": "O10–H26", "length_ang": 1.204, "bond_order": 0.41}, {"atoms": "O11–H36", "length_ang": 1.549, "bond_order": 0.18}]}, {"point": "intermediate 2", "what": "an adduct", "molecules": "Si₂H₁₀N₃OF + H₃O⁺ + 5 H₂O", "free_energy_at_25_C_kJ_per_mol": {"ωB97M-V": -16.2, "PBE0-D3(BJ)": -22.4, "r²SCAN-D4": -30.1, "LC-ωPBE-D3(BJ)": -17.4, "ωB97M-V in C-PCM": -14.9}, "energy_without_thermal_terms_by_ωB97M-V_kJ_per_mol": -115.7, "centre": "Si2", "centre's_charge": 1.81, "centre's_neighbours": [{"atoms": "Si2–N5", "group": "NH(Si), which leaves", "length_ang": 1.728, "bond_order": 0.78, "charge": -1.18, "hydrogen_bonds_accepted": 0}, {"atoms": "Si2–N1", "group": "NH₃", "length_ang": 2.016, "bond_order": 0.41, "charge": -0.77, "hydrogen_bonds_accepted": 0, "angle_from_the_leaving_atom": 89}, {"atoms": "Si2–N3", "group": "NH₂", "length_ang": 1.75, "bond_order": 0.74, "charge": -1.01, "hydrogen_bonds_accepted": 1, "angle_from_the_leaving_atom": 126}, {"atoms": "Si2–F4", "group": "F", "length_ang": 1.708, "bond_order": 0.49, "charge": -0.64, "hydrogen_bonds_accepted": 0, "angle_from_the_leaving_atom": 91}, {"atoms": "Si2–O10", "group": "OH", "length_ang": 1.69, "bond_order": 0.66, "charge": -0.86, "hydrogen_bonds_accepted": 1, "angle_from_the_leaving_atom": 119}]}, {"point": "saddle 3", "what": "Between the two ends of its descents, H17 moves from O13 to N3 and H35 moves from O7 to O13.", "unstable_mode_per_cm": "882i", "that_mode_mostly_changes": ["O7–H35", "O13–H35", "N3–H17", "O13–H17"], "free_energy_at_25_C_kJ_per_mol": {"ωB97M-V": -15.6, "PBE0-D3(BJ)": -24.9, "r²SCAN-D4": -36.4, "LC-ωPBE-D3(BJ)": -18.7, "ωB97M-V in C-PCM": -8.8}, "energy_without_thermal_terms_by_ωB97M-V_kJ_per_mol": -105.2, "centre": "Si2", "centre's_charge": 1.82, "centre's_neighbours": [{"atoms": "Si2–N5", "group": "NH(Si), which leaves", "length_ang": 1.721, "bond_order": 0.8, "charge": -1.18, "hydrogen_bonds_accepted": 0}, {"atoms": "Si2–N1", "group": "NH₃", "length_ang": 2.007, "bond_order": 0.42, "charge": -0.77, "hydrogen_bonds_accepted": 0, "angle_from_the_leaving_atom": 90}, {"atoms": "Si2–N3", "group": "NH₂", "length_ang": 1.783, "bond_order": 0.66, "charge": -0.94, "hydrogen_bonds_accepted": 1, "angle_from_the_leaving_atom": 124}, {"atoms": "Si2–F4", "group": "F", "length_ang": 1.726, "bond_order": 0.47, "charge": -0.6, "hydrogen_bonds_accepted": 1, "angle_from_the_leaving_atom": 91}, {"atoms": "Si2–O10", "group": "OH", "length_ang": 1.667, "bond_order": 0.71, "charge": -0.89, "hydrogen_bonds_accepted": 1, "angle_from_the_leaving_atom": 122}], "other_changing_bonds": [{"atoms": "N3–H17", "length_ang": 1.427, "bond_order": 0.32}, {"atoms": "O7–H35", "length_ang": 1.256, "bond_order": 0.38}, {"atoms": "O13–H17", "length_ang": 1.122, "bond_order": 0.53}, {"atoms": "O13–H35", "length_ang": 1.169, "bond_order": 0.46}]}, {"point": "intermediate 3", "what": "an adduct", "molecules": "Si₂H₁₁N₃OF⁺ + 6 H₂O", "free_energy_at_25_C_kJ_per_mol": {"ωB97M-V": -58.2, "PBE0-D3(BJ)": -58.8, "r²SCAN-D4": -64.4, "LC-ωPBE-D3(BJ)": -57.6, "ωB97M-V in C-PCM": -60.5}, "energy_without_thermal_terms_by_ωB97M-V_kJ_per_mol": -161.9, "centre": "Si2", "centre's_charge": 1.84, "centre's_neighbours": [{"atoms": "Si2–N5", "group": "NH(Si), which leaves", "length_ang": 1.711, "bond_order": 0.82, "charge": -1.18, "hydrogen_bonds_accepted": 0}, {"atoms": "Si2–N1", "group": "NH₃", "length_ang": 1.954, "bond_order": 0.46, "charge": -0.78, "hydrogen_bonds_accepted": 0, "angle_from_the_leaving_atom": 92}, {"atoms": "Si2–N3", "group": "NH₃", "length_ang": 1.871, "bond_order": 0.52, "charge": -0.79, "hydrogen_bonds_accepted": 0, "angle_from_the_leaving_atom": 118}, {"atoms": "Si2–F4", "group": "F", "length_ang": 1.703, "bond_order": 0.5, "charge": -0.63, "hydrogen_bonds_accepted": 0, "angle_from_the_leaving_atom": 92}, {"atoms": "Si2–O10", "group": "OH", "length_ang": 1.65, "bond_order": 0.75, "charge": -0.89, "hydrogen_bonds_accepted": 1, "angle_from_the_leaving_atom": 128}]}, {"point": "saddle 4", "what": "Between the two ends of its descents, Si2–O10 forms.", "unstable_mode_per_cm": "60i", "that_mode_mostly_changes": ["Si2–O10"], "free_energy_at_25_C_kJ_per_mol": {"ωB97M-V": -39.1, "PBE0-D3(BJ)": -29.8, "r²SCAN-D4": -38.1, "LC-ωPBE-D3(BJ)": -36.4, "ωB97M-V in C-PCM": -28.4}, "energy_without_thermal_terms_by_ωB97M-V_kJ_per_mol": -140.6, "centre": "Si2", "centre's_charge": 1.82, "centre's_neighbours": [{"atoms": "Si2–N5", "group": "NH(Si), which leaves", "length_ang": 1.738, "bond_order": 0.71, "charge": -1.2, "hydrogen_bonds_accepted": 0}, {"atoms": "Si2–N1", "group": "NH₃", "length_ang": 1.93, "bond_order": 0.48, "charge": -0.75, "hydrogen_bonds_accepted": 0, "angle_from_the_leaving_atom": 98}, {"atoms": "Si2–N3", "group": "NH₃", "length_ang": 1.927, "bond_order": 0.47, "charge": -0.75, "hydrogen_bonds_accepted": 0, "angle_from_the_leaving_atom": 98}, {"atoms": "Si2–F4", "group": "F", "length_ang": 1.677, "bond_order": 0.54, "charge": -0.62, "hydrogen_bonds_accepted": 0, "angle_from_the_leaving_atom": 99}, {"atoms": "Si2–O9", "group": "OH", "length_ang": 1.683, "bond_order": 0.67, "charge": -0.9, "hydrogen_bonds_accepted": 1, "angle_from_the_leaving_atom": 101}, {"atoms": "Si2–O10", "group": "OH₂", "length_ang": 2.381, "bond_order": 0.18, "charge": -0.71, "hydrogen_bonds_accepted": 1, "angle_from_the_leaving_atom": 177}]}, {"point": "intermediate 4", "what": "an adduct", "molecules": "Si₂H₁₃N₃O₂F⁺ + 5 H₂O", "free_energy_at_25_C_kJ_per_mol": {"ωB97M-V": -59.3, "PBE0-D3(BJ)": -54.5, "r²SCAN-D4": -63.8, "LC-ωPBE-D3(BJ)": -62.1, "ωB97M-V in C-PCM": -54.5}, "energy_without_thermal_terms_by_ωB97M-V_kJ_per_mol": -154.4, "centre": "Si2", "centre's_charge": 1.8, "centre's_neighbours": [{"atoms": "Si2–N5", "group": "NH(Si), which leaves", "length_ang": 1.768, "bond_order": 0.68, "charge": -1.2, "hydrogen_bonds_accepted": 0}, {"atoms": "Si2–N1", "group": "NH₃", "length_ang": 1.956, "bond_order": 0.45, "charge": -0.75, "hydrogen_bonds_accepted": 0, "angle_from_the_leaving_atom": 94}, {"atoms": "Si2–N3", "group": "NH₃", "length_ang": 1.952, "bond_order": 0.45, "charge": -0.74, "hydrogen_bonds_accepted": 0, "angle_from_the_leaving_atom": 93}, {"atoms": "Si2–F4", "group": "F", "length_ang": 1.714, "bond_order": 0.49, "charge": -0.61, "hydrogen_bonds_accepted": 1, "angle_from_the_leaving_atom": 93}, {"atoms": "Si2–O9", "group": "OH", "length_ang": 1.726, "bond_order": 0.6, "charge": -0.88, "hydrogen_bonds_accepted": 1, "angle_from_the_leaving_atom": 93}, {"atoms": "Si2–O10", "group": "OH₂", "length_ang": 1.888, "bond_order": 0.43, "charge": -0.72, "hydrogen_bonds_accepted": 0, "angle_from_the_leaving_atom": 179}], "imaginary_modes_counted_as_real_per_cm": ["27i", "4i"]}, {"point": "saddle 5", "what": "Between the two ends of its descents, H24 moves from O10 to O7.", "unstable_mode_per_cm": "459i", "that_mode_mostly_changes": ["O10–H24", "O7–H24"], "free_energy_at_25_C_kJ_per_mol": {"ωB97M-V": -46.4, "PBE0-D3(BJ)": -47.9, "r²SCAN-D4": -56.7, "LC-ωPBE-D3(BJ)": -53.2, "ωB97M-V in C-PCM": -36.1}, "energy_without_thermal_terms_by_ωB97M-V_kJ_per_mol": -141.6, "note": "By ωB97M-V, with the thermal terms, it lies under a neighbouring minimum, and so is no barrier from that side.", "centre": "Si2", "centre's_charge": 1.8, "centre's_neighbours": [{"atoms": "Si2–N5", "group": "NH(Si), which leaves", "length_ang": 1.806, "bond_order": 0.62, "charge": -1.16, "hydrogen_bonds_accepted": 1}, {"atoms": "Si2–N1", "group": "NH₃", "length_ang": 1.963, "bond_order": 0.45, "charge": -0.76, "hydrogen_bonds_accepted": 0, "angle_from_the_leaving_atom": 93}, {"atoms": "Si2–N3", "group": "NH₃", "length_ang": 1.965, "bond_order": 0.44, "charge": -0.75, "hydrogen_bonds_accepted": 0, "angle_from_the_leaving_atom": 93}, {"atoms": "Si2–F4", "group": "F", "length_ang": 1.723, "bond_order": 0.49, "charge": -0.65, "hydrogen_bonds_accepted": 0, "angle_from_the_leaving_atom": 177}, {"atoms": "Si2–O9", "group": "OH", "length_ang": 1.725, "bond_order": 0.61, "charge": -0.93, "hydrogen_bonds_accepted": 0, "angle_from_the_leaving_atom": 91}, {"atoms": "Si2–O10", "group": "OH", "length_ang": 1.821, "bond_order": 0.49, "charge": -0.79, "hydrogen_bonds_accepted": 1, "angle_from_the_leaving_atom": 90}], "other_changing_bonds": [{"atoms": "O7–H24", "length_ang": 1.181, "bond_order": 0.45}, {"atoms": "O10–H24", "length_ang": 1.232, "bond_order": 0.4}]}, {"point": "intermediate 5", "what": "an adduct", "molecules": "Si₂H₁₂N₃O₂F + H₃O⁺ + 4 H₂O", "free_energy_at_25_C_kJ_per_mol": {"ωB97M-V": -35.2, "PBE0-D3(BJ)": -36.6, "r²SCAN-D4": -48.4, "LC-ωPBE-D3(BJ)": -40.0, "ωB97M-V in C-PCM": -21.0}, "energy_without_thermal_terms_by_ωB97M-V_kJ_per_mol": -145.6, "centre": "Si2", "centre's_charge": 1.8, "centre's_neighbours": [{"atoms": "Si2–N5", "group": "NH(Si), which leaves", "length_ang": 1.811, "bond_order": 0.62, "charge": -1.16, "hydrogen_bonds_accepted": 1}, {"atoms": "Si2–N1", "group": "NH₃", "length_ang": 1.978, "bond_order": 0.43, "charge": -0.75, "hydrogen_bonds_accepted": 0, "angle_from_the_leaving_atom": 93}, {"atoms": "Si2–N3", "group": "NH₃", "length_ang": 1.972, "bond_order": 0.43, "charge": -0.75, "hydrogen_bonds_accepted": 0, "angle_from_the_leaving_atom": 93}, {"atoms": "Si2–F4", "group": "F", "length_ang": 1.728, "bond_order": 0.49, "charge": -0.65, "hydrogen_bonds_accepted": 0, "angle_from_the_leaving_atom": 177}, {"atoms": "Si2–O9", "group": "OH", "length_ang": 1.729, "bond_order": 0.61, "charge": -0.93, "hydrogen_bonds_accepted": 0, "angle_from_the_leaving_atom": 91}, {"atoms": "Si2–O10", "group": "OH", "length_ang": 1.798, "bond_order": 0.52, "charge": -0.83, "hydrogen_bonds_accepted": 2, "angle_from_the_leaving_atom": 89}]}, {"point": "saddle 6", "what": "Between the two ends of its descents, H34 moves from O13 to N5 and H35 moves from O7 to O13.", "unstable_mode_per_cm": "616i", "that_mode_mostly_changes": ["O7–H35", "O13–H35"], "free_energy_at_25_C_kJ_per_mol": {"ωB97M-V": -28.0, "PBE0-D3(BJ)": -32.7, "r²SCAN-D4": -45.9, "LC-ωPBE-D3(BJ)": -35.8, "ωB97M-V in C-PCM": -14.8}, "energy_without_thermal_terms_by_ωB97M-V_kJ_per_mol": -132.1, "centre": "Si2", "centre's_charge": 1.8, "centre's_neighbours": [{"atoms": "Si2–N5", "group": "NH(Si), which leaves", "length_ang": 1.838, "bond_order": 0.59, "charge": -1.12, "hydrogen_bonds_accepted": 1}, {"atoms": "Si2–N1", "group": "NH₃", "length_ang": 1.966, "bond_order": 0.45, "charge": -0.75, "hydrogen_bonds_accepted": 0, "angle_from_the_leaving_atom": 93}, {"atoms": "Si2–N3", "group": "NH₃", "length_ang": 1.973, "bond_order": 0.43, "charge": -0.75, "hydrogen_bonds_accepted": 0, "angle_from_the_leaving_atom": 93}, {"atoms": "Si2–F4", "group": "F", "length_ang": 1.726, "bond_order": 0.49, "charge": -0.65, "hydrogen_bonds_accepted": 0, "angle_from_the_leaving_atom": 178}, {"atoms": "Si2–O9", "group": "OH", "length_ang": 1.731, "bond_order": 0.6, "charge": -0.93, "hydrogen_bonds_accepted": 0, "angle_from_the_leaving_atom": 90}, {"atoms": "Si2–O10", "group": "OH", "length_ang": 1.783, "bond_order": 0.54, "charge": -0.85, "hydrogen_bonds_accepted": 2, "angle_from_the_leaving_atom": 89}], "other_changing_bonds": [{"atoms": "N5–H34", "length_ang": 1.551, "bond_order": 0.23}, {"atoms": "O7–H35", "length_ang": 1.256, "bond_order": 0.38}, {"atoms": "O13–H34", "length_ang": 1.068, "bond_order": 0.6}, {"atoms": "O13–H35", "length_ang": 1.167, "bond_order": 0.46}]}, {"point": "intermediate 6", "what": "an adduct", "molecules": "Si₂H₁₃N₃O₂F⁺ + 5 H₂O", "free_energy_at_25_C_kJ_per_mol": {"ωB97M-V": -91.1, "PBE0-D3(BJ)": -84.6, "r²SCAN-D4": -95.5, "LC-ωPBE-D3(BJ)": -92.4, "ωB97M-V in C-PCM": -89.7}, "energy_without_thermal_terms_by_ωB97M-V_kJ_per_mol": -198.6, "centre": "Si2", "centre's_charge": 1.81, "centre's_neighbours": [{"atoms": "Si2–N5", "group": "NH₂(Si), which leaves", "length_ang": 1.966, "bond_order": 0.45, "charge": -0.93, "hydrogen_bonds_accepted": 0}, {"atoms": "Si2–N1", "group": "NH₃", "length_ang": 1.968, "bond_order": 0.46, "charge": -0.75, "hydrogen_bonds_accepted": 0, "angle_from_the_leaving_atom": 90}, {"atoms": "Si2–N3", "group": "NH₃", "length_ang": 1.951, "bond_order": 0.46, "charge": -0.75, "hydrogen_bonds_accepted": 0, "angle_from_the_leaving_atom": 175}, {"atoms": "Si2–F4", "group": "F", "length_ang": 1.713, "bond_order": 0.49, "charge": -0.63, "hydrogen_bonds_accepted": 0, "angle_from_the_leaving_atom": 88}, {"atoms": "Si2–O9", "group": "OH", "length_ang": 1.709, "bond_order": 0.62, "charge": -0.91, "hydrogen_bonds_accepted": 1, "angle_from_the_leaving_atom": 91}, {"atoms": "Si2–O10", "group": "OH", "length_ang": 1.722, "bond_order": 0.61, "charge": -0.89, "hydrogen_bonds_accepted": 1, "angle_from_the_leaving_atom": 91}]}, {"point": "saddle 7", "what": "Between the two ends of its descents, Si2–N5 breaks.", "unstable_mode_per_cm": "168i", "that_mode_mostly_changes": ["Si2–N5"], "free_energy_at_25_C_kJ_per_mol": {"ωB97M-V": -72.1, "PBE0-D3(BJ)": -63.1, "r²SCAN-D4": -76.2, "LC-ωPBE-D3(BJ)": -67.1, "ωB97M-V in C-PCM": -70.8}, "energy_without_thermal_terms_by_ωB97M-V_kJ_per_mol": -164.9, "centre": "Si2", "centre's_charge": 1.89, "centre's_neighbours": [{"atoms": "Si2–N5", "group": "NH₂(Si), which leaves", "length_ang": 2.978, "bond_order": 0.07, "charge": -1.01, "hydrogen_bonds_accepted": 0}, {"atoms": "Si2–N1", "group": "NH₃", "length_ang": 1.923, "bond_order": 0.49, "charge": -0.76, "hydrogen_bonds_accepted": 0, "angle_from_the_leaving_atom": 83}, {"atoms": "Si2–N3", "group": "NH₃", "length_ang": 1.918, "bond_order": 0.48, "charge": -0.76, "hydrogen_bonds_accepted": 0, "angle_from_the_leaving_atom": 86}, {"atoms": "Si2–F4", "group": "F", "length_ang": 1.65, "bond_order": 0.56, "charge": -0.6, "hydrogen_bonds_accepted": 0, "angle_from_the_leaving_atom": 72}, {"atoms": "Si2–O9", "group": "OH", "length_ang": 1.662, "bond_order": 0.7, "charge": -0.93, "hydrogen_bonds_accepted": 0, "angle_from_the_leaving_atom": 174}, {"atoms": "Si2–O10", "group": "OH", "length_ang": 1.662, "bond_order": 0.72, "charge": -0.89, "hydrogen_bonds_accepted": 1, "angle_from_the_leaving_atom": 74}], "other_imaginary_modes_counted_as_real_per_cm": ["24i"]}, {"point": "the products' complex", "molecules": "SiH₈N₂O₂F⁺ + SiH₅N + 5 H₂O", "free_energy_at_25_C_kJ_per_mol": {"ωB97M-V": -97.3, "PBE0-D3(BJ)": -93.1, "r²SCAN-D4": -104.0, "LC-ωPBE-D3(BJ)": -94.9, "ωB97M-V in C-PCM": -89.5}, "energy_without_thermal_terms_by_ωB97M-V_kJ_per_mol": -193.7, "centre": "Si2", "centre's_charge": 1.89, "centre's_neighbours": [{"atoms": "Si2–N5", "group": "NH₂(Si), which leaves", "length_ang": 4.235, "bond_order": 0, "charge": -1.01, "hydrogen_bonds_accepted": 1}, {"atoms": "Si2–N1", "group": "NH₃", "length_ang": 1.909, "bond_order": 0.49, "charge": -0.77, "hydrogen_bonds_accepted": 0}, {"atoms": "Si2–N3", "group": "NH₃", "length_ang": 1.96, "bond_order": 0.46, "charge": -0.76, "hydrogen_bonds_accepted": 0}, {"atoms": "Si2–F4", "group": "F", "length_ang": 1.644, "bond_order": 0.57, "charge": -0.59, "hydrogen_bonds_accepted": 0}, {"atoms": "Si2–O9", "group": "OH", "length_ang": 1.645, "bond_order": 0.74, "charge": -0.9, "hydrogen_bonds_accepted": 1}, {"atoms": "Si2–O10", "group": "OH", "length_ang": 1.637, "bond_order": 0.78, "charge": -0.93, "hydrogen_bonds_accepted": 0}], "imaginary_modes_counted_as_real_per_cm": ["9i"]}], "another_path": {"mechanism": "associative: the centre takes a new group, and the bond breaks afterwards", "points": ["the reactants' complex", "saddle 1", "intermediate 1", "saddle 2", "intermediate 2", "saddle 3", "intermediate 3", "saddle 4", "intermediate 4", {"point": "saddle 8", "what": "Between the two ends of its descents, H24 moves from O9 to O7, H34 moves from O13 to N5 and H35 moves from O7 to O13.", "unstable_mode_per_cm": "564i", "that_mode_mostly_changes": ["O13–H35", "O7–H35"], "free_energy_at_25_C_kJ_per_mol": {"ωB97M-V": -25.6, "PBE0-D3(BJ)": -26.3, "r²SCAN-D4": -40.9, "LC-ωPBE-D3(BJ)": -31.2, "ωB97M-V in C-PCM": -14.7}, "energy_without_thermal_terms_by_ωB97M-V_kJ_per_mol": -126.7, "centre": "Si2", "centre's_charge": 1.79, "centre's_neighbours": [{"atoms": "Si2–N5", "group": "NH(Si), which leaves", "length_ang": 1.82, "bond_order": 0.62, "charge": -1.15, "hydrogen_bonds_accepted": 1}, {"atoms": "Si2–N1", "group": "NH₃", "length_ang": 1.974, "bond_order": 0.44, "charge": -0.75, "hydrogen_bonds_accepted": 0, "angle_from_the_leaving_atom": 92}, {"atoms": "Si2–N3", "group": "NH₃", "length_ang": 1.969, "bond_order": 0.44, "charge": -0.74, "hydrogen_bonds_accepted": 0, "angle_from_the_leaving_atom": 98}, {"atoms": "Si2–F4", "group": "F", "length_ang": 1.749, "bond_order": 0.47, "charge": -0.63, "hydrogen_bonds_accepted": 1, "angle_from_the_leaving_atom": 177}, {"atoms": "Si2–O9", "group": "OH", "length_ang": 1.769, "bond_order": 0.56, "charge": -0.87, "hydrogen_bonds_accepted": 1, "angle_from_the_leaving_atom": 89}, {"atoms": "Si2–O10", "group": "OH", "length_ang": 1.747, "bond_order": 0.58, "charge": -0.89, "hydrogen_bonds_accepted": 1, "angle_from_the_leaving_atom": 90}], "other_changing_bonds": [{"atoms": "O7–H24", "length_ang": 1.045, "bond_order": 0.63}, {"atoms": "O7–H35", "length_ang": 1.16, "bond_order": 0.47}, {"atoms": "O9–H24", "length_ang": 1.505, "bond_order": 0.21}, {"atoms": "O13–H35", "length_ang": 1.274, "bond_order": 0.37}]}, "intermediate 6", "saddle 7", "the products' complex"]}, "net_reaction": {"about": "That bond's reaction with the neutral reagent, between separate molecules in the continuum with no explicit water, each at 1 mol/L but for water, which is pure. Against eight measured equilibria, ωB97M-V's net reactions are 28 kJ/mol (109%) too favourable for the four in which HF replaces a borate's OH, and 6 (47%) off on average for the rest.", "smiles": "N[Si](N)(F)N[SiH3] + O >> N[SiH3] + N[Si](N)(O)F", "free_energy_at_25_C_kJ_per_mol": {"ωB97M-V": -39.7, "PBE0-D3(BJ)": -36.4, "r²SCAN-D4": -41.8, "LC-ωPBE-D3(BJ)": -35.8, "CCSD(T)": -38.2, "ωB97M-V in C-PCM": -43.9}, "energy_without_thermal_terms_by_ωB97M-V_kJ_per_mol": -24.5}, "other_saddles_or_held_points": {"about": "These are the structures' own B3LYP-D4 energies, with no thermal terms, above the reactants' complex. None is on the paths above.", "list": [{"between": ["intermediate 3", "an adduct"], "is_a_saddle": true, "energy_kJ_per_mol": -20.3, "changing_bonds_ang": ["O–H 1.07", "O–H 1.29", "O–H 1.42", "O–H 1.14"]}, {"between": ["intermediate 3", "intermediate 1"], "is_a_saddle": true, "energy_kJ_per_mol": -5.0, "changing_bonds_ang": ["O–H 1.03", "O–H 1.21", "O–H 1.56", "O–H 1.21"]}, {"between": ["an adduct", "an adduct"], "is_a_saddle": true, "energy_kJ_per_mol": -4.1, "changing_bonds_ang": ["N–H 1.39", "O–H 1.45", "O–H 1.15", "O–H 1.06"]}, {"between": ["the products' complex", "an adduct"], "is_a_saddle": false, "energy_kJ_per_mol": 1.3, "changing_bonds_ang": ["Si–N 3.42"]}]}, "starts_in_the_search": 9395, "series": ["Si–NHSiH₃, with NH₂ or F on the centre, in which what changes is the number of F groups on the centre", "Si(NH₂)₂F–NHSiH₃ with each etchant"], "structures_ang": {"the separate cluster": ["N 1.978 -0.869 -0.623", "Si 0.960 0.347 0.002", "N 0.680 -0.005 1.632", "F 1.819 1.703 -0.305", "N -0.572 0.676 -0.695", "Si -2.114 -0.007 -0.296", "H 1.685 -1.843 -0.571", "H 2.507 -0.700 -1.476", "H 1.382 -0.459 2.212", "H -0.009 0.494 2.191", "H -0.570 1.290 -1.511", "H -3.070 0.368 -1.366", "H -2.635 0.493 1.004", "H -2.042 -1.488 -0.196"], "the reactants' complex": ["N 0.203 0.937 0.200", "Si -0.013 2.564 0.926", "N -1.300 3.243 0.101", "F 1.447 3.203 0.662", "N -0.238 2.524 2.597", "Si -1.693 2.223 3.515", "O 0.365 0.607 -2.588", "O 0.437 -2.801 0.797", "O 2.338 -0.872 0.714", "O 2.526 -1.081 -2.011", "O -1.480 -1.505 -2.272", "O -1.761 -1.076 0.415", "O 0.701 -3.124 -1.975", "H -0.596 0.294 0.408", "H 1.059 0.439 0.525", "H -1.488 3.052 -0.882", "H -1.766 4.088 0.424", "H 0.608 2.655 3.157", "H -2.333 3.481 3.975", "H -1.345 1.407 4.702", "H -2.642 1.492 2.645", "H -0.354 -0.061 -2.615", "H -0.775 -2.199 -2.267", "H 1.184 0.067 -2.524", "H 0.522 -3.067 -0.146", "H -0.382 -2.260 0.810", "H 3.030 -0.947 1.387", "H -2.658 -1.047 0.779", "H 2.638 -0.976 -1.034", "H 1.712 -1.631 0.862", "H 0.926 -3.919 -2.481", "H -2.151 -1.808 -2.903", "H -1.854 -1.250 -0.554", "H 3.419 -1.112 -2.387", "H 0.268 0.947 -0.852", "H 1.446 -2.487 -2.109"], "saddle 1": ["N -0.588 -0.717 -1.549", "Si -1.832 -1.207 -0.287", "N -3.426 -1.208 -0.817", "F -1.462 -2.801 -0.409", "N -1.326 -0.791 1.271", "Si -2.031 0.202 2.503", "O 3.112 0.637 -0.871", "O 1.846 1.018 1.527", "O -2.308 1.211 -0.378", "O 1.461 -1.686 1.797", "O 1.116 1.768 -2.385", "O 1.940 -1.815 -0.894", "O -0.005 2.521 0.032", "H 0.337 -1.172 -1.357", "H -0.408 0.291 -1.626", "H -3.915 -2.089 -0.960", "H -4.041 -0.403 -0.803", "H -0.453 -1.254 1.558", "H -1.526 1.598 2.511", "H -1.686 -0.403 3.815", "H -3.504 0.235 2.349", "H 2.793 0.869 0.037", "H 1.938 1.409 -1.974", "H 4.060 0.837 -0.889", "H 1.710 0.065 1.759", "H 2.274 1.421 2.298", "H -1.488 1.752 -0.205", "H 2.357 -2.517 -1.416", "H 1.710 -1.907 0.868", "H -2.695 1.570 -1.190", "H 0.395 2.376 -0.857", "H 1.409 2.470 -2.986", "H 2.514 -1.015 -0.987", "H 2.027 -2.230 2.365", "H -0.874 -1.032 -2.485", "H 0.568 1.999 0.636"], "intermediate 1": ["N -0.012 -0.058 -2.023", "Si -0.028 -1.454 -0.636", "N -1.749 -1.257 -0.485", "F 0.017 -2.540 0.671", "N 0.805 -2.550 -1.669", "Si 1.337 -4.148 -1.264", "O -0.451 1.918 2.756", "O 2.293 1.653 -0.269", "O 1.031 -0.339 2.836", "O 0.937 -0.365 0.312", "O 0.584 3.481 0.652", "O -1.333 2.425 -1.045", "O -2.352 0.988 1.046", "H -0.464 0.824 -1.721", "H -0.513 -0.365 -2.864", "H -2.285 -0.960 -1.300", "H -2.152 0.125 0.576", "H -1.973 2.915 -1.582", "H 0.223 -5.049 -0.870", "H 1.977 -4.709 -2.482", "H 2.338 -4.166 -0.167", "H 1.011 -2.264 -2.625", "H -2.238 -2.026 -0.029", "H 0.537 0.514 2.964", "H 2.434 1.806 -1.216", "H 1.487 0.469 -0.005", "H 1.007 -0.442 1.343", "H 1.929 -0.177 3.165", "H -3.289 0.951 1.290", "H -0.842 2.311 3.551", "H 0.933 0.189 -2.334", "H 0.274 3.041 1.475", "H -1.855 2.001 -0.321", "H -0.125 3.273 0.001", "H -1.211 1.577 2.218", "H 1.719 2.410 0.051"], "saddle 2": ["N -0.020 -0.056 -2.041", "Si -0.015 -1.437 -0.626", "N -1.745 -1.258 -0.484", "F 0.023 -2.544 0.674", "N 0.805 -2.542 -1.667", "Si 1.323 -4.143 -1.263", "O -0.438 1.931 2.729", "O 2.243 1.618 -0.190", "O 1.057 -0.348 2.895", "O 0.929 -0.339 0.286", "O 0.602 3.424 0.615", "O -1.357 2.446 -1.046", "O -2.344 0.977 1.037", "H -0.471 0.826 -1.742", "H -0.522 -0.370 -2.878", "H -2.277 -0.979 -1.308", "H -2.145 0.114 0.561", "H -2.003 2.956 -1.558", "H 0.205 -5.039 -0.871", "H 1.959 -4.710 -2.482", "H 2.326 -4.175 -0.167", "H 1.011 -2.259 -2.623", "H -2.224 -2.036 -0.033", "H 0.566 0.506 2.984", "H 2.420 1.736 -1.138", "H 1.584 0.625 -0.016", "H 1.010 -0.465 1.283", "H 1.953 -0.167 3.218", "H -3.278 0.937 1.291", "H -0.832 2.342 3.513", "H 0.924 0.192 -2.355", "H 0.276 3.014 1.451", "H -1.869 2.006 -0.325", "H -0.127 3.244 -0.027", "H -1.197 1.576 2.198", "H 1.644 2.397 0.105"], "intermediate 2": ["N -0.940 -0.629 -2.489", "Si -0.253 -1.542 -0.828", "N -1.892 -1.508 -0.214", "F 0.338 -2.285 0.592", "N 0.429 -2.786 -1.814", "Si 1.298 -4.173 -1.254", "O -0.633 0.973 3.033", "O 2.918 2.453 1.597", "O 1.537 0.312 1.836", "O 0.674 -0.165 -0.510", "O 1.114 4.093 0.447", "O -0.511 2.273 -0.807", "O -2.248 1.019 0.861", "H -1.451 0.236 -2.283", "H -1.578 -1.221 -3.031", "H -2.662 -1.569 -0.879", "H -2.186 0.087 0.483", "H -0.915 2.573 -1.635", "H 0.496 -5.047 -0.359", "H 1.662 -4.966 -2.459", "H 2.555 -3.834 -0.538", "H 0.322 -2.735 -2.825", "H -2.078 -2.151 0.556", "H 0.687 0.556 2.360", "H 3.199 2.816 2.452", "H 0.328 0.715 -0.792", "H 1.220 0.074 0.881", "H 2.111 1.165 1.767", "H -3.193 1.215 0.950", "H -0.949 0.302 3.658", "H -0.178 -0.367 -3.123", "H 0.579 4.584 1.090", "H -1.257 1.949 -0.240", "H 0.482 3.476 0.003", "H -1.302 0.993 2.299", "H 2.278 3.116 1.217"], "saddle 3": ["N -0.677 -0.441 -2.573", "Si 0.034 -1.147 -0.834", "N -1.610 -0.959 -0.169", "F 0.611 -1.748 0.677", "N 0.583 -2.568 -1.634", "Si 1.354 -3.939 -0.906", "O -0.495 1.367 2.675", "O -0.457 -1.279 3.164", "O 1.898 1.525 1.560", "O 0.997 0.207 -0.696", "O 1.786 3.946 0.183", "O -0.199 2.639 -1.235", "O -1.869 1.428 0.681", "H -1.131 0.474 -2.475", "H -1.366 -1.061 -3.013", "H -2.377 -1.126 -0.824", "H -1.805 0.375 0.296", "H -0.619 2.973 -2.042", "H 2.656 -3.612 -0.271", "H 0.507 -4.604 0.117", "H 1.608 -4.913 -2.000", "H 0.454 -2.646 -2.641", "H -1.785 -1.545 0.650", "H 0.439 1.491 2.316", "H -0.019 -1.538 2.327", "H 0.677 1.043 -1.099", "H 1.659 0.945 0.799", "H 1.947 2.424 1.157", "H -2.797 1.633 0.883", "H -0.516 0.411 2.961", "H 0.074 -0.311 -3.259", "H 1.417 4.686 0.688", "H -0.931 2.383 -0.633", "H 1.037 3.609 -0.363", "H -1.241 1.431 1.666", "H 0.154 -1.551 3.866"], "intermediate 3": ["N 0.051 -0.070 -2.063", "Si 0.107 -1.381 -0.615", "N -1.756 -1.236 -0.522", "F 0.004 -2.470 0.690", "N 0.766 -2.576 -1.648", "Si 1.134 -4.224 -1.237", "O -0.399 2.008 2.716", "O 2.631 1.829 -0.223", "O 1.113 -0.258 2.933", "O 0.922 -0.242 0.257", "O 0.537 3.445 0.627", "O -1.381 2.266 -1.029", "O -2.383 0.955 1.166", "H -0.432 0.804 -1.779", "H -0.410 -0.404 -2.916", "H -2.228 -1.036 -1.411", "H -2.031 -0.470 0.138", "H -2.026 2.758 -1.559", "H -0.070 -4.994 -0.835", "H 1.705 -4.846 -2.459", "H 2.134 -4.335 -0.145", "H 0.993 -2.319 -2.607", "H -2.171 -2.098 -0.152", "H 0.621 0.598 2.985", "H 2.800 1.925 -1.172", "H 2.050 1.034 -0.144", "H 1.038 -0.383 1.234", "H 2.007 -0.059 3.249", "H -3.268 1.098 1.532", "H -0.611 2.586 3.464", "H 1.000 0.204 -2.338", "H -0.013 2.598 2.009", "H -1.893 1.854 -0.293", "H -0.149 3.157 -0.017", "H -1.742 1.315 1.831", "H 1.347 2.966 0.330"], "saddle 4": ["N 0.869 1.659 0.475", "Si 0.070 0.745 -1.026", "N -1.203 0.024 -2.280", "F -0.442 2.256 -1.544", "N 1.498 0.586 -2.004", "Si 2.511 -0.798 -2.133", "O 0.938 -1.059 2.357", "O 3.220 0.283 1.709", "O 0.048 -0.739 -0.235", "O -1.924 1.063 0.235", "O -1.422 0.304 2.753", "O -4.092 -0.667 -0.234", "O -2.012 -2.609 -0.239", "H 1.720 1.188 0.821", "H 1.151 2.603 0.198", "H -1.034 -0.971 -2.459", "H -1.144 0.506 -3.181", "H -0.549 -0.153 2.719", "H 3.579 -0.492 -3.120", "H 3.168 -1.167 -0.849", "H 1.785 -2.011 -2.599", "H 1.067 -1.973 2.653", "H -2.172 0.105 -1.961", "H 1.837 -0.660 2.275", "H 3.815 0.712 2.345", "H 3.800 -0.204 1.101", "H 0.393 -0.838 0.681", "H -3.421 0.021 -0.029", "H -1.784 0.818 1.193", "H -2.201 1.992 0.238", "H 0.249 1.768 1.284", "H -1.311 1.027 3.389", "H -4.674 -0.690 0.541", "H 1.741 1.374 -2.601", "H -1.265 -1.970 -0.243", "H -2.805 -2.033 -0.227"], "intermediate 4": ["N 1.799 1.536 0.575", "Si 0.524 0.370 -0.344", "N -0.955 -0.594 -1.177", "F -0.055 1.774 -1.141", "N 1.651 -0.031 -1.645", "Si 2.879 -1.224 -1.673", "O -2.140 -0.990 2.166", "O -0.249 4.430 -0.494", "O 0.975 -1.006 0.594", "O -0.664 0.832 1.049", "O -2.405 -3.120 0.512", "O -1.946 3.116 1.215", "O 0.255 -3.591 0.223", "H 2.198 2.220 -0.075", "H 1.402 2.063 1.358", "H -0.750 -1.594 -1.252", "H -1.108 -0.254 -2.130", "H -2.812 -3.888 0.941", "H 3.852 -1.105 -0.551", "H 2.373 -2.625 -1.637", "H 3.640 -1.067 -2.943", "H -3.026 -0.651 2.365", "H -1.852 -0.517 -0.687", "H -2.284 -1.776 1.573", "H 0.550 4.774 -0.068", "H -0.002 3.541 -0.820", "H 0.917 -0.916 1.555", "H -2.830 3.108 0.816", "H -1.176 1.700 1.047", "H -1.243 0.118 1.480", "H 2.585 0.998 0.949", "H -1.459 -3.376 0.360", "H -1.409 3.722 0.646", "H 1.595 0.555 -2.476", "H 0.578 -2.660 0.330", "H 0.591 -3.874 -0.641"], "saddle 5": ["N -0.039 -1.797 1.749", "Si -0.988 -0.084 1.618", "N -2.124 1.516 1.504", "F -2.230 -0.790 2.581", "N 0.261 0.627 0.523", "Si 1.669 1.451 1.095", "O -0.880 -1.689 -1.808", "O -0.889 2.261 -1.473", "O -0.196 0.557 3.011", "O -1.879 -0.746 0.176", "O 2.992 -0.416 -2.017", "O -0.500 0.384 -3.394", "O 1.483 -2.361 -0.829", "H 0.499 -2.031 0.902", "H 0.628 -1.775 2.525", "H -1.576 2.372 1.621", "H -2.607 1.593 0.605", "H 2.990 0.412 -1.507", "H 2.498 1.768 -0.107", "H 2.551 0.683 2.014", "H 1.326 2.741 1.741", "H -0.709 -0.930 -2.450", "H -2.843 1.523 2.232", "H -1.376 -1.225 -0.842", "H 0.020 -2.016 -1.508", "H -0.487 1.768 -0.706", "H -0.685 0.446 3.837", "H 0.411 0.438 -3.722", "H -2.656 -1.272 0.416", "H -0.381 3.084 -1.541", "H -0.673 -2.580 1.930", "H 2.558 -0.184 -2.854", "H -0.595 1.139 -2.754", "H 0.480 0.041 -0.283", "H 2.085 -1.684 -1.229", "H 1.863 -3.224 -1.054"], "intermediate 5": ["N 0.816 -1.762 2.051", "Si -0.606 -0.454 1.627", "N -2.173 0.692 1.283", "F -1.679 -1.500 2.487", "N 0.511 0.596 0.662", "Si 1.667 1.686 1.352", "O -1.565 -0.290 -2.064", "O 1.486 1.678 -2.997", "O -0.265 0.455 3.058", "O -0.966 -1.403 0.143", "O -0.734 2.062 -1.331", "O 0.500 -0.865 -3.410", "O 1.210 -2.418 -1.269", "H 1.474 -1.908 1.280", "H 1.366 -1.456 2.858", "H -2.919 0.502 1.957", "H -1.933 1.682 1.382", "H -1.271 2.819 -1.053", "H 2.533 2.162 0.237", "H 2.572 1.095 2.375", "H 1.010 2.874 1.949", "H -1.410 0.689 -1.858", "H -2.581 0.578 0.351", "H -1.368 -0.770 -1.162", "H -0.767 -0.550 -2.688", "H 2.263 1.733 -2.419", "H -0.754 0.163 3.838", "H 0.897 -1.472 -2.736", "H -1.581 -2.131 0.320", "H 0.736 1.969 -2.431", "H 0.432 -2.681 2.288", "H -0.337 1.658 -0.500", "H 0.981 -0.006 -3.309", "H 0.902 0.105 -0.145", "H 1.140 -3.379 -1.374", "H 0.413 -2.152 -0.752"], "saddle 6": ["N -1.981 0.917 1.192", "Si -0.425 -0.233 1.539", "N 0.994 -1.525 1.996", "F -1.492 -1.225 2.465", "N 0.699 0.791 0.506", "Si 1.349 2.307 1.082", "O 1.084 -2.204 -1.457", "O -1.661 -0.048 -2.235", "O 0.011 0.693 2.936", "O -0.840 -1.190 0.093", "O -1.722 2.565 -1.327", "O 0.248 -1.232 -3.809", "O 2.633 -0.551 -0.622", "H -1.852 1.572 0.405", "H -2.816 0.366 0.978", "H 1.893 -1.064 2.161", "H 0.758 -2.016 2.862", "H -2.570 -0.331 -2.415", "H 1.987 2.967 -0.091", "H 2.404 2.078 2.096", "H 0.344 3.258 1.619", "H -1.668 1.678 -1.755", "H 1.153 -2.243 1.285", "H 0.309 -1.913 -0.891", "H 0.832 -1.937 -2.387", "H 0.287 0.930 -0.422", "H -0.425 0.411 3.750", "H -0.146 -1.865 -4.428", "H -1.493 -1.876 0.296", "H -1.415 -0.477 -1.372", "H -2.204 1.483 2.014", "H -0.899 3.012 -1.569", "H -0.516 -0.782 -3.370", "H 1.910 0.016 -0.076", "H 1.966 -1.401 -1.063", "H 3.262 -0.929 0.015"], "intermediate 6": ["N -1.342 0.620 -2.180", "Si 0.167 0.270 -0.965", "N 0.103 2.160 -0.484", "F 1.155 0.714 -2.292", "N 0.255 -1.587 -1.606", "Si 1.429 -1.999 -2.909", "O -2.748 1.557 1.345", "O 1.439 0.664 2.709", "O -1.002 -0.149 0.208", "O 1.524 0.025 0.064", "O -0.510 2.636 2.469", "O 0.839 -3.290 0.676", "O -0.157 -1.510 2.522", "H -2.179 0.913 -1.665", "H -1.630 -0.189 -2.739", "H 0.028 2.287 0.537", "H 0.965 2.628 -0.777", "H -1.409 2.326 2.197", "H 0.996 -1.356 -4.163", "H 2.772 -1.573 -2.474", "H 1.393 -3.472 -3.061", "H 2.381 0.183 -0.355", "H -0.664 2.706 -0.887", "H -3.355 1.041 1.897", "H -2.170 0.887 0.891", "H 0.419 -0.748 2.793", "H -0.753 -1.689 3.265", "H 0.798 1.407 2.731", "H 0.491 -2.162 -0.767", "H 1.560 0.490 1.742", "H -1.128 1.359 -2.857", "H -0.615 3.548 2.777", "H 0.534 -2.713 1.414", "H -0.679 -1.930 -1.865", "H -0.695 -0.656 0.989", "H 1.791 -3.397 0.818"], "saddle 7": ["N 0.571 -2.113 1.414", "Si -0.694 -0.683 1.643", "N -1.654 0.971 1.783", "F 0.407 -0.017 2.675", "N 1.278 0.841 0.013", "Si 2.405 1.716 0.988", "O 0.069 -2.094 -1.934", "O -0.979 3.233 -0.044", "O -1.674 -1.553 2.666", "O -1.218 -0.795 0.070", "O -1.843 1.192 -1.695", "O -0.186 0.049 -3.572", "O 2.556 -1.939 -0.800", "H 1.354 -1.915 0.768", "H 0.989 -2.372 2.313", "H -1.255 1.751 1.231", "H -2.622 0.873 1.460", "H -1.360 2.633 -0.727", "H 3.353 2.581 0.225", "H 3.218 0.732 1.744", "H 1.666 2.600 1.920", "H -1.721 0.473 -1.025", "H -1.700 1.292 2.755", "H -0.001 -1.373 -2.616", "H -0.320 -2.885 -2.336", "H 0.631 1.381 -0.560", "H -2.588 -1.705 2.387", "H 0.636 0.562 -3.610", "H -0.758 -1.373 -0.589", "H -1.635 3.937 0.069", "H 0.118 -2.960 1.054", "H -2.782 1.173 -1.935", "H -0.781 0.558 -2.969", "H 1.665 0.080 -0.546", "H 1.744 -2.123 -1.329", "H 3.109 -2.729 -0.892"], "the products' complex": ["N -0.618 -2.438 0.156", "Si 0.036 -0.847 -0.674", "N 0.905 0.748 -1.411", "F 1.509 -1.197 -0.034", "N 2.403 -1.282 2.811", "Si 2.383 0.456 2.697", "O -1.953 -0.197 2.786", "O -1.350 2.438 -3.185", "O -1.032 0.052 0.195", "O -0.319 -1.457 -2.151", "O -1.532 2.616 -0.380", "O -0.286 0.103 -4.358", "O -0.218 -2.368 3.063", "H -1.622 -2.561 -0.005", "H -0.471 -2.453 1.186", "H 1.699 0.502 -2.011", "H 0.282 1.335 -1.978", "H -0.894 3.220 -3.538", "H 1.121 0.899 2.062", "H 2.454 0.981 4.082", "H 3.511 1.029 1.912", "H -1.551 2.653 -1.363", "H 1.279 1.351 -0.672", "H -1.665 0.603 3.251", "H -1.642 -0.078 1.859", "H 3.031 -1.671 3.517", "H -1.185 1.016 -0.008", "H -0.872 -0.250 -5.044", "H -0.270 -0.895 -2.968", "H -2.258 2.517 -3.522", "H -0.161 -3.275 -0.219", "H -2.428 2.855 -0.098", "H -0.707 0.942 -4.064", "H 2.552 -1.778 1.931", "H -0.824 -1.595 3.114", "H 0.692 -1.975 3.062"], "saddle 8": ["N 1.060 -2.114 1.573", "Si -0.051 -0.740 0.695", "N -1.395 0.561 0.079", "F -1.286 -1.227 1.835", "N 1.282 -0.291 -0.459", "Si 1.835 -1.300 -1.760", "O 0.805 2.849 0.983", "O -1.100 1.808 -2.949", "O 0.561 0.463 1.838", "O -0.665 -1.878 -0.479", "O -1.805 -0.870 -2.794", "O -1.129 0.220 4.148", "O 1.070 2.270 -1.355", "H 0.709 -2.347 2.507", "H 1.085 -2.990 1.043", "H -1.495 1.352 0.720", "H -1.217 0.956 -0.848", "H -1.366 0.854 -2.951", "H 3.145 -0.751 -2.208", "H 0.914 -1.265 -2.918", "H 2.065 -2.724 -1.392", "H -1.397 -1.263 -1.982", "H -2.313 0.112 0.025", "H 0.739 1.891 1.394", "H 1.619 3.258 1.319", "H 2.082 0.070 0.068", "H 0.104 0.477 2.702", "H -0.749 -0.274 4.890", "H -1.353 -2.466 -0.139", "H -1.931 2.306 -2.917", "H 2.030 -1.810 1.692", "H -2.761 -0.937 -2.651", "H -1.416 -0.463 3.511", "H 1.163 1.279 -1.145", "H 0.908 2.682 -0.160", "H 0.254 2.304 -1.917"]}, "run_times": ["search by a learned potential (OrbMol-v2) plus a model of solvation (36 atoms): 1,502 s on 32 vCPUs (AMD EPYC).", "convergence of saddles, with the descents to their ends, by B3LYP-D4 in C-PCM water, in PySCF, 12 runs (36 atoms): 263 to 1,665 s each on 16 vCPUs (AMD EPYC, Intel Xeon).", "relaxation of the lowest candidates by B3LYP-D4 in C-PCM water, in PySCF, 9 runs (36 atoms): 121 to 1,186 s each on 16 vCPUs (AMD EPYC, Intel Xeon).", "vibrations by B3LYP-D4 in C-PCM water, in PySCF, 16 runs (36 atoms): 874 to 1,539 s each on 32 vCPUs (AMD EPYC, Intel Xeon).", "def2-TZVPD single points in PySCF, in four functionals in SMD water, and in ωB97M-V also in C-PCM and a vacuum, 20 runs (36 atoms): 738 to 2,395 s each on 8 vCPUs (AMD EPYC, Intel Xeon).", "search by a learned potential (OrbMol-v2) plus a model of solvation, 2 runs (14 to 22 atoms): 185 to 898 s each on 16 vCPUs (AMD EPYC).", "relaxation of the lowest candidates by B3LYP-D4 in C-PCM water, in PySCF, 5 runs (3 to 22 atoms): 17 to 239 s each on 4 vCPUs (AMD EPYC).", "vibrations by B3LYP-D4 in C-PCM water, in PySCF, 2 runs (14 to 22 atoms): 147 to 265 s each on 16 vCPUs (AMD EPYC).", "search by a learned potential (OrbMol-v2) plus a model of solvation, 3 runs (3 to 10 atoms): 10 to 41 s each on 4 vCPUs (AMD EPYC).", "vibrations by B3LYP-D4 in C-PCM water, in PySCF, 3 runs (3 to 10 atoms): 7 to 106 s each on 4 vCPUs (AMD EPYC).", "def2-TZVPD single points in PySCF, in four functionals in SMD water, and in ωB97M-V also in C-PCM and a vacuum, 5 runs (3 to 22 atoms): 18 to 389 s each on 4 vCPUs (AMD EPYC, Intel Xeon)."]}